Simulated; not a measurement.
{"formula": "Cs2TeBr6", "space_group": "Fm-3m", "property": "relaxed structure and ground state", "method": {"name": "PBE+D3", "program": "dft", "in_general": "The crystal is relaxed with density functional theory in a plane-wave PAW code, using PBE+D3, with spin. That is PBE, a GGA functional, with the D3(BJ) correction for dispersion forces. DFT starts from a learned potential's guess (PET-MAD or PET-OMat) where that lies near the starting structure, and from the starting structure too where the guess goes far. A few collinear magnetic orders are tried wherever a moment survives, and the relaxation keeps the starting symmetry unless such an order lowers it. All this is at 0 K, for perfectly ordered crystals, without zero-point energy, spin–orbit coupling or a Hubbard U."}, "structure": {"cell": {"a": 10.975}, "sites": [["Cs", "8c", 0.25, 0.25, 0.25], ["Te", "4a", 0, 0, 0], ["Br", "24e", 0.2487, 0, 0]], "relaxed_in": "PBE+D3", "starting_structure": "a measured one from the Crystallography Open Database", "before_relaxation": {"space_group": "Fm-3m", "cell": {"a": 10.873}, "sites": [["Cs", "8c", 0.25, 0.25, 0.25], ["Te", "4a", 0, 0, 0], ["Br", "24e", 0.2486, 0, 0]]}}, "values": {"volume_Å3_per_atom": 36.72, "density_g_per_cm3": 4.39, "formation_energy_eV_per_atom": -1.132, "band_gap_eV": 1.97, "least_direct_gap_eV": 2.22, "magnetic_order": "none"}, "measured": ["Measured at an unlisted temperature: a = 10.873 Å (Zeitschrift für Naturforschung B 42, 1273, 1987; COD 7222860). The relaxed volume is 2.8% larger. In the measured cell, the relaxed fractional coordinates put every atom within 0.01 Å of its measured place."], "notes_on_the_results": {"notes": ["Relaxed Cs₂TeBr₆: space group Fm-3m, 9 atoms in the primitive cell, 36.72 Å³ per atom, 4.39 g/cm³", "Neighbours: Cs has 12 Br at 3.88 Å [CsBr₁₂ cuboctahedron]. Te has 6 Br at 2.73 Å [TeBr₆ octahedron]. Br has 1 Te at 2.73 Å and 4 Cs at 3.88 Å.", "Formation energy: −1.132 eV per atom, from bcc Cs (space group Im-3m), trigonal Te (space group P3_121) and solid Br₂ (space group Cmce).", "Magnetism: no moments survive from a start with parallel spins.", "Band gap (PBE+D3): 1.97 eV, indirect, from W to L. The least direct gap is 2.22 eV, at L."]}, "run_times": {"this_calculation": ["PBE+D3 single point (9 atoms, 3×3×3 k-mesh, spin-polarised): 6 s on 4 vCPUs (Intel Xeon).", "PBE+D3 relaxation, 2 runs (9 atoms): 13 s (5×5×5 k-mesh, 2 steps) and 15 s (3×3×3 k-mesh, 5 steps) on 4 vCPUs (Intel Xeon).", "PBE+D3 single point with band energies, 2 runs (9 atoms, 3×3×3 k-mesh): 9 s (bands at 13 k-points) and 12 s (bands at 22 k-points) on 4 vCPUs (Intel Xeon).", "s-dftd3, D3 dispersion energies at several volumes (9 atoms): 2 s on 4 vCPUs (AMD EPYC).", "Together these used 3.8 vCPU-minutes."]}}